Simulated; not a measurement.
{"material": "amorphous Sb₁₀Se₉₀", "family": "selector and phase-change alloys", "design": {"base": "Se", "second": "Sb", "second_percent": 10, "third": null, "third_percent": 0, "fourth": null, "fourth_percent": 0}, "nominal_atomic_percent": {"Sb": 10.0, "Se": 90.0}, "method": "One cell of this glass. A learned potential (a NEP) made a melt of about 100 atoms at 1400 K. The DFT code then cooled it on r²SCAN+rVV10's own forces, from 1200 to 300 K at 14 K/ps under 0.3 GPa, at Γ, with large-core PAW datasets, a cutoff of 300 eV, a smearing of 0.15 eV, steps of 10 fs and a loose convergence of the electrons. It then relaxed the atoms and the volume at 0 K, with its usual datasets. One cell's values scatter about the glass's. The load was chosen to bring six trial glasses near their measured densities when a learned potential cooled them. So fast a quench leaves more disorder than a real glass has, and the composition may really crystallise or unmix. The DFT code calculated the cells in r²SCAN+rVV10 at Γ, without spin. A cell counts as relaxed if no force is over 0.15 eV/Å. A learned potential proposes how the ions follow a strain or a field, and directions in which it slides are pinned. That can leave one cell's modulus a fifth too high. The moduli are Voigt's averages, an upper bound. Neighbours are counted within 0.4 Å of the sum of their covalent radii but not across four-membered rings, and their means are over the atoms. The mean bond length averages each kind of bond's median. The formation energy is from the elements' crystals, in the same build and at the same cutoff but on their own k-meshes, with no correction. The electrons' responses are plain r²SCAN's. ε∞ and the Born charges are by perturbation theory, on a shifted 2×2×2 mesh. The spectrum is the DFT code's, of independent electrons on a 2×2×2 mesh, with the empty bands raised by HSE06's shift. Tauc's line is fitted where α is 100,000 to 400,000 per cm. The index is at 1550 nm, from that spectrum alone. The index leaves out the defects' absorption, below the Tauc gap or under 0.25 eV in r²SCAN. From that cut up to the foot of the range of Tauc's fit, or to 0.2 eV above the cut if that is higher, ε₂ is capped by a curve of Tauc's form, (1 − cut/E)², which is scaled to meet the spectrum there, so that ε₂ falls to zero with no step. That shape is a choice. The cut, and the share of ε₂ that the cap keeps, are the whole glass's. A nearly gapless cell's index can be a fifth from the others'. In plain r²SCAN this cell's gap is 1.14 eV at Γ, but 1.00 eV on the spectrum's mesh, so a gap at Γ overstates its band gap.", "check_against_measurements": "None of these values has been checked against measurements.", "atoms_in_the_cell": {"Sb": 10, "Se": 90}, "density_g_per_cm3": 4.416, "youngs_modulus_gpa": null, "mean_coordination": 2.1, "mean_bond_length_angstrom": 2.426, "formation_energy_ev_per_atom": 0.031, "static_dielectric_constant": 9.756, "refractive_index": 2.726, "tauc_gap_ev": 1.525, "bulk_modulus_gpa": null, "shear_modulus_gpa": null, "electronic_dielectric_constant": 7.692, "hse06_gap_between_levels_at_gamma_ev": 1.645, "failures": [], "structure_relaxed_by_dft": {"cubic_cell_side_angstrom": 14.628, "positions_angstrom": {"Sb": [[8.927, 10.048, 7.309], [2.192, 0.177, 12.672], [10.563, 11.243, 3.903], [13.095, 13.429, 9.04], [0.698, 1.615, 4.928], [5.36, 9.109, 1.549], [12.494, 3.373, 9.951], [6.546, 2.057, 3.704], [13.141, 3.886, 3.153], [0.719, 9.315, 8.151]], "Se": [[0.407, 11.32, 12.537], [14.482, 3.171, 1.011], [6.252, 0.215, 5.313], [11.505, 9.227, 5.307], [7.004, 10.865, 8.872], [8.371, 11.562, 5.258], [8.666, 4.987, 4.777], [13.019, 10.601, 6.493], [7.867, 8.667, 12.528], [5.697, 7.135, 9.224], [6.354, 5.274, 1.628], [2.983, 9.661, 2.496], [8.345, 1.955, 9.381], [1.065, 11.956, 7.778], [11.781, 3.322, 12.484], [5.601, 9.328, 12.509], [6.845, 3.91, 5.781], [3.256, 13.612, 1.884], [8.861, 5.16, 13.591], [5.664, 14.22, 8.581], [0.855, 2.082, 11.39], [12.613, 1.306, 13.317], [0.117, 1.39, 7.507], [1.382, 8.643, 5.708], [12.824, 12.514, 0.769], [12.975, 1.385, 3.867], [9.264, 9.611, 2.355], [0.308, 5.41, 7.999], [10.013, 11.133, 11.085], [6.743, 12.912, 1.349], [12.026, 4.436, 6.351], [14.443, 5.21, 14.47], [14.287, 12.754, 2.604], [7.814, 6.888, 8.294], [3.961, 2.365, 3.609], [9.864, 5.138, 6.911], [3.61, 4.367, 13.039], [12.208, 14.349, 6.754], [0.608, 4.201, 4.643], [13.31, 10.621, 14.154], [6.961, 2.02, 0.382], [2.399, 1.201, 8.156], [11.083, 14.319, 12.444], [3.465, 12.317, 14.57], [5.629, 3.932, 11.855], [9.852, 14.292, 6.692], [2.526, 2.786, 9.887], [8.417, 6.361, 0.904], [12.148, 10.958, 8.704], [11.028, 0.061, 10.148], [9.094, 10.553, 13.168], [2.105, 10.433, 0.463], [10.92, 7.105, 10.382], [2.439, 7.19, 10.515], [5.213, 13.27, 10.705], [4.955, 5.485, 6.008], [3.464, 2.817, 0.128], [0.876, 6.815, 1.142], [3.556, 4.133, 2.149], [8.464, 12.433, 9.895], [1.091, 14.491, 1.842], [5.818, 7.007, 3.1], [6.034, 1.878, 8.93], [2.975, 9.236, 9.466], [10.073, 0.085, 1.092], [8.643, 13.979, 2.695], [5.119, 12.047, 5.215], [10.28, 4.889, 9.991], [13.251, 6.447, 6.772], [14.527, 13.577, 12.365], [9.268, 2.28, 0.458], [1.41, 12.291, 5.453], [13.858, 7.27, 2.887], [13.782, 8.493, 11.941], [4.553, 10.416, 6.766], [14.135, 5.368, 10.196], [7.633, 8.097, 6.266], [3.306, 13.64, 5.43], [1.353, 7.775, 12.503], [11.937, 7.083, 12.497], [3.724, 8.47, 5.725], [11.773, 6.853, 1.943], [4.572, 5.251, 8.277], [2.878, 13.156, 10.801], [9.4, 1.919, 7.284], [6.409, 0.788, 13.098], [4.703, 7.806, 14.06], [7.31, 13.251, 13.823], [10.894, 8.791, 0.875], [7.175, 5.693, 11.988]]}}, "notes_on_the_results": {"why_null": "Values of youngs_modulus_gpa, bulk_modulus_gpa and shear_modulus_gpa that aren't known to be sound are left out."}, "run_times": ["melt and quench on a learned NEP in LAMMPS, and an anneal on PET-MAD-S 1.6, of which only 4 hot melts are used here, 6 runs (100 atoms): 789 to 1,122 s each on 4 vCPUs (AMD EPYC).", "r²SCAN+rVV10 dynamics in the DFT code, for one of a quench's four stages, 16 runs (100 atoms): 2,061 to 9,216 s each on 16 vCPUs (AMD EPYC, Intel Xeon).", "r²SCAN+rVV10 relaxation, 4 runs (100 atoms): 189 to 287 s each on 8 vCPUs (AMD EPYC).", "r²SCAN+rVV10 elastic constants in the DFT code, with the ions' moves proposed by the learned potential PET-MAD-S 1.6, 4 runs (100 atoms): 233 to 407 s each on 16 vCPUs (Intel Xeon).", "r²SCAN optical spectrum and HSE06 levels in the DFT code, 4 runs (100 atoms): 127 to 459 s each on 16 vCPUs (AMD EPYC, Intel Xeon).", "r²SCAN response to a field in the DFT code, 4 runs (100 atoms): 600 to 1,947 s each on 16 vCPUs (AMD EPYC, Intel Xeon).", "r²SCAN+rVV10 force constants in the DFT code, along moves proposed by the learned potential PET-MAD-S 1.6, 4 runs (100 atoms): 145 to 215 s each on 16 vCPUs (AMD EPYC, Intel Xeon)."]}